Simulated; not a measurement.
{"material": "amorphous Sc₀.₇Ga₀.₃O₁.₅ on InGaAs₂", "family": "amorphous insulators on silicon, germanium and other cubic channels", "design": {"channel": "InGaAs2", "host": "Sc", "guest": "Ga", "share": 0.3, "nitrogen": 0}, "what": "one periodic stack of amorphous Sc₀.₇Ga₀.₃O₁.₅ and InGaAs₂(001), with two interfaces", "formula": "Ga42In24Sc42As40O102", "method": "A stack is periodic, with two abrupt interfaces on InGaAs₂(001), and has no native oxide, interlayer, hydrogen or fixed charge. Both of the channel's faces end in Ga and In. The insulator has just enough extra anions to take the electrons of the faces' cut bonds. The channel is an unstrained, ordered cell of eight atoms, and not a random alloy. The insulator was melted and quenched between the faces by the learned potential PET-MAD, with every mass set to 25 u, under restraints that keep the channel whole, its back bonds free of anions, the anions apart and the film unpolarised. Then r²SCAN relaxed it for up to about eight steps at one k-point, with the channel's inner planes held, and lined up the two sides by the potentials at their atoms. The insulator's edges are medians over 6 cells of the glass alone, which PET-MAD quenched and r²SCAN relaxed. They are from PBE0 with 1/ε∞ of exact exchange, in one snapshot of PET-MAD's zero-point and 300 K vibrations. The channel's edges are HSE06's at r²SCAN's lattice, with the valence edge raised as spin–orbit coupling raises r²SCAN's. The code is our DFT code, but for the channel's lattice and spin–orbit shift and the glass's ε∞, which are VASP's.", "check_against_measurements": {"summary": "This method failed its check, against internal photoemission from one group on 12 channels and photoemission from seven groups on silicon. Between channels, a change in the insulator's conduction edge over the channel's valence edge was 0.68 eV off (root mean square), where 0.5 was allowed and predicting no change gives 0.70. A change of insulator was 0.69 eV off for electrons, against 0.64, and 0.87 for holes, against 0.92. Without silica, both were about twice as far off as predicting no change. Against internal photoemission, the conduction edges of insulators other than silica lay 0.5 eV too low on silicon, on average, and 0.5 eV too high on germanium. Barriers for holes were 0.7 eV too high on average, and Al₂O₃'s and HfO₂'s on silicon 0.9 to 2.3 eV too high. Nine of the alloy channels weren't compared, SiGe among them. The channel's gap, which the barrier for electrons subtracts, is unchecked, as are the density, the permittivity and the bonds.", "properties": {}}, "caveats": ["The potential feels no long-range field, and it sets where the ions near the interface end up, and so the interface's dipole. Melting eight pairs again in r²SCAN moved their mean barriers by up to 0.7 eV, and the standard errors leave that out.", "A stack has a gap if r²SCAN gives it over 0.3 eV at its one k-point. The others are averaged in, and the mean is unsound if they are the majority.", "By our own rule, a cell is partly crystallised if its cations' strongest Bragg peak is over half a perfect crystal's. Glassy ones have 0.15 to 0.4 of it, and some lie between.", "The hybrid's gaps of these glasses can miss those of real films by about 2 eV either way. Silica's is 9.9 eV against a measured 8.9 (Afanas'ev and Stesmans, 2000)."], "this_stack": {"electron_barrier_ev": 2.645, "hole_barrier_ev": 2.545, "r2scan_gap_at_one_k_point_ev": 1.38}, "mean_of_all_stacks": {"electron_barrier_ev": 2.447, "hole_barrier_ev": 2.742, "percent_with_a_gap": 100.0}, "partly_crystallised": false, "strongest_bragg_peak_of_the_cations": 0.222, "mean_atom_of_the_channel_faces": {"bonds_to_insulator_anions": 2.062, "bonds_to_insulator_cations": 0.188, "bonds_along_the_face": 0.0, "share_with_under_four_bonds": 0.062}, "largest_force_left_ev_angstrom": 0.061, "quench_ps": 14.1, "structure_from_learned_potential": {"lattice_angstrom": [[11.782, 0.0, 0.0], [0.0, 11.782, 0.0], [0.0, 0.0, 32.568]], "sites_fractional": [["Ga", 0.0372, 0.0082, 0.4501], ["In", 0.2248, 0.2486, 0.4511], ["Ga", 0.006, 0.5298, 0.453], ["In", 0.3037, 0.7724, 0.4534], ["Ga", 0.4938, 0.0063, 0.4607], ["In", 0.7771, 0.2944, 0.4602], ["Ga", 0.5261, 0.5043, 0.456], ["In", 0.7369, 0.7332, 0.455], ["As", 0.1162, 0.3937, 0.4069], ["As", 0.3882, 0.1344, 0.412], ["As", 0.1325, 0.8647, 0.4089], ["As", 0.4039, 0.6225, 0.4082], ["As", 0.6239, 0.373, 0.4079], ["As", 0.8921, 0.1339, 0.4144], ["As", 0.6214, 0.885, 0.4123], ["As", 0.8847, 0.6355, 0.406], ["Ga", 0.0012, 0.2546, 0.3633], ["In", 0.2567, 0.0059, 0.3634], ["Ga", 0.0046, 0.7521, 0.3615], ["In", 0.2596, 0.5079, 0.362], ["Ga", 0.5036, 0.2507, 0.3631], ["In", 0.7564, 0.0058, 0.3651], ["Ga", 0.5095, 0.7571, 0.3632], ["In", 0.7526, 0.5022, 0.3617], ["As", 0.1151, 0.125, 0.3165], ["As", 0.385, 0.375, 0.3165], ["As", 0.1151, 0.625, 0.3165], ["As", 0.385, 0.875, 0.3165], ["As", 0.6151, 0.125, 0.3165], ["As", 0.885, 0.375, 0.3165], ["As", 0.6151, 0.625, 0.3165], ["As", 0.885, 0.875, 0.3165], ["Ga", 0.0, 0.0, 0.2713], ["In", 0.25, 0.25, 0.2713], ["Ga", 0.0, 0.5, 0.2713], ["In", 0.25, 0.75, 0.2713], ["Ga", 0.5, 0.0, 0.2713], ["In", 0.75, 0.25, 0.2713], ["Ga", 0.5, 0.5, 0.2713], ["In", 0.75, 0.75, 0.2713], ["As", 0.1151, 0.375, 0.2261], ["As", 0.385, 0.125, 0.2261], ["As", 0.1151, 0.875, 0.2261], ["As", 0.385, 0.625, 0.2261], ["As", 0.6151, 0.375, 0.2261], ["As", 0.885, 0.125, 0.2261], ["As", 0.6151, 0.875, 0.2261], ["As", 0.885, 0.625, 0.2261], ["Ga", 0.0, 0.25, 0.1809], ["In", 0.25, 0.0, 0.1809], ["Ga", 0.0, 0.75, 0.1809], ["In", 0.25, 0.5, 0.1809], ["Ga", 0.5, 0.25, 0.1809], ["In", 0.75, 0.0, 0.1809], ["Ga", 0.5, 0.75, 0.1809], ["In", 0.75, 0.5, 0.1809], ["As", 0.1151, 0.125, 0.1357], ["As", 0.385, 0.375, 0.1357], ["As", 0.1151, 0.625, 0.1357], ["As", 0.385, 0.875, 0.1357], ["As", 0.6151, 0.125, 0.1357], ["As", 0.885, 0.375, 0.1357], ["As", 0.6151, 0.625, 0.1357], ["As", 0.885, 0.875, 0.1357], ["Ga", 0.0063, 0.9988, 0.09], ["In", 0.2548, 0.2422, 0.0909], ["Ga", 0.0007, 0.5014, 0.0925], ["In", 0.2578, 0.7385, 0.0886], ["Ga", 0.4967, 0.0021, 0.0914], ["In", 0.7451, 0.2547, 0.0874], ["Ga", 0.5036, 0.4957, 0.0859], ["In", 0.7547, 0.7457, 0.0899], ["As", 0.1345, 0.3859, 0.0481], ["As", 0.373, 0.1066, 0.0426], ["As", 0.1235, 0.8711, 0.0462], ["As", 0.3912, 0.6157, 0.0357], ["As", 0.6145, 0.3687, 0.0339], ["As", 0.887, 0.1278, 0.0413], ["As", 0.6128, 0.8777, 0.0499], ["As", 0.8749, 0.6026, 0.0469], ["Ga", 0.9777, 0.299, 0.0137], ["In", 0.2811, 0.9433, 0.9928], ["Ga", 0.986, 0.7498, 0.0121], ["In", 0.2898, 0.4502, 0.9896], ["Ga", 0.4852, 0.2237, 0.9959], ["In", 0.7542, 0.9833, 0.0016], ["Ga", 0.5178, 0.7566, 0.997], ["In", 0.7312, 0.5139, 0.9823], ["Ga", 0.1894, 0.6404, 0.5313], ["O", 0.7318, 0.7857, 0.867], ["Sc", 0.5778, 0.6959, 0.8489], ["Sc", 0.6137, 0.5627, 0.7414], ["O", 0.7343, 0.46, 0.9173], ["Ga", 0.0818, 0.6095, 0.7658], ["Sc", 0.442, 0.6509, 0.6718], ["O", 0.5195, 0.1023, 0.7143], ["Sc", 0.0866, 0.1146, 0.5294], ["Sc", 0.0447, 0.806, 0.6185], ["O", 0.429, 0.8643, 0.969], ["Sc", 0.9412, 0.817, 0.7253], ["Sc", 0.7672, 0.9547, 0.8857], ["O", 0.4313, 0.8727, 0.48], ["Ga", 0.688, 0.174, 0.8539], ["O", 0.4977, 0.8122, 0.8839], ["O", 0.9376, 0.2039, 0.5365], ["O", 0.8358, 0.1012, 0.8624], ["O", 0.706, 0.6984, 0.7121], ["O", 0.2119, 0.3235, 0.6265], ["Sc", 0.4418, 0.923, 0.7106], ["O", 0.5821, 0.2693, 0.8822], ["O", 0.3908, 0.4309, 0.7921], ["O", 0.6672, 0.2692, 0.6573], ["Sc", 0.3347, 0.1717, 0.6138], ["O", 0.942, 0.2966, 0.78], ["Ga", 0.2109, 0.0468, 0.9001], ["O", 0.0046, 0.3471, 0.6688], ["Sc", 0.7789, 0.7784, 0.9474], ["Ga", 0.8439, 0.5662, 0.8974], ["O", 0.3008, 0.0068, 0.7257], ["O", 0.4833, 0.4401, 0.5054], ["O", 0.1679, 0.1574, 0.5805], ["O", 0.6243, 0.6784, 0.7891], ["Sc", 0.5386, 0.0821, 0.7746], ["O", 0.8548, 0.8326, 0.9983], ["O", 0.4292, 0.2629, 0.6573], ["O", 0.7492, 0.7354, 0.6285], ["O", 0.052, 0.6262, 0.6271], ["O", 0.826, 0.1874, 0.7198], ["Sc", 0.5676, 0.1262, 0.6527], ["Ga", 0.989, 0.1236, 0.847], ["Sc", 0.3362, 0.8264, 0.8627], ["Ga", 0.8286, 0.2043, 0.5796], ["O", 0.0948, 0.0085, 0.8626], ["O", 0.5334, 0.6221, 0.5568], ["Sc", 0.0387, 0.5146, 0.6831], ["O", 0.0611, 0.7001, 0.964], ["Sc", 0.6954, 0.8135, 0.7608], ["Sc", 0.3807, 0.5126, 0.8451], ["O", 0.6971, 0.0084, 0.6466], ["Ga", 0.6472, 0.4102, 0.8738], ["Sc", 0.1006, 0.6283, 0.8561], ["Sc", 0.7612, 0.291, 0.7697], ["O", 0.3585, 0.3346, 0.8639], ["Ga", 0.2121, 0.6032, 0.6213], ["O", 0.1845, 0.2906, 0.8103], ["O", 0.9591, 0.7098, 0.8777], ["O", 0.2757, 0.863, 0.8045], ["O", 0.2225, 0.511, 0.8654], ["Sc", 0.4266, 0.4886, 0.5648], ["O", 0.2429, 0.6087, 0.7665], ["O", 0.7574, 0.3373, 0.8376], ["O", 0.6986, 0.1403, 0.5627], ["O", 0.0826, 0.8937, 0.7416], ["O", 0.964, 0.8924, 0.6667], ["O", 0.1673, 0.4349, 0.9443], ["Sc", 0.8595, 0.037, 0.675], ["Ga", 0.7443, 0.6131, 0.6638], ["Ga", 0.3068, 0.3948, 0.663], ["O", 0.1413, 0.2916, 0.5093], ["Sc", 0.3539, 0.1703, 0.7118], ["Sc", 0.7668, 0.7552, 0.5644], ["O", 0.4952, 0.1233, 0.9505], ["O", 0.0736, 0.7283, 0.8046], ["O", 0.3673, 0.3104, 0.563], ["O", 0.1863, 0.8964, 0.6386], ["O", 0.0756, 0.625, 0.4914], ["Ga", 0.9918, 0.3462, 0.5204], ["O", 0.8966, 0.8905, 0.9183], ["O", 0.6823, 0.9313, 0.9432], ["O", 0.3281, 0.7047, 0.6281], ["O", 0.4989, 0.1405, 0.5912], ["Sc", 0.8341, 0.3151, 0.662], ["O", 0.903, 0.1574, 0.6298], ["O", 0.6358, 0.8507, 0.5444], ["Ga", 0.322, 0.4845, 0.7447], ["O", 0.3043, 0.3468, 0.7177], ["O", 0.8588, 0.5094, 0.6593], ["Sc", 0.082, 0.2109, 0.6457], ["O", 0.3236, 0.6902, 0.51], ["O", 0.6392, 0.6836, 0.972], ["Sc", 0.0559, 0.8278, 0.9186], ["Sc", 0.682, 0.8488, 0.6659], ["Sc", 0.6589, 0.5037, 0.5343], ["O", 0.4031, 0.6831, 0.8255], ["O", 0.8371, 0.7581, 0.5053], ["O", 0.0361, 0.429, 0.5644], ["O", 0.5357, 0.0926, 0.5055], ["O", 0.2416, 0.1973, 0.9089], ["O", 0.4036, 0.3318, 0.9635], ["Sc", 0.3569, 0.876, 0.6231], ["O", 0.8522, 0.8017, 0.7865], ["Sc", 0.1099, 0.9006, 0.8013], ["O", 0.6167, 0.0358, 0.8711], ["Sc", 0.1574, 0.9829, 0.6926], ["Ga", 0.9618, 0.1539, 0.7489], ["O", 0.0134, 0.9637, 0.505], ["Sc", 0.9102, 0.5018, 0.5962], ["O", 0.2452, 0.5304, 0.5694], ["Sc", 0.4763, 0.7742, 0.5343], ["O", 0.3978, 0.176, 0.7785], ["Ga", 0.0835, 0.3709, 0.7813], ["O", 0.354, 0.9884, 0.8875], ["O", 0.6453, 0.5927, 0.4778], ["O", 0.6067, 0.5433, 0.6675], ["Sc", 0.9918, 0.8026, 0.5227], ["Sc", 0.557, 0.3925, 0.6419], ["O", 0.1026, 0.4611, 0.7376], ["Ga", 0.3396, 0.2889, 0.8086], ["O", 0.2245, 0.1393, 0.6674], ["O", 0.9202, 0.4048, 0.9804], ["O", 0.153, 0.0984, 0.4712], ["O", 0.4287, 0.9011, 0.57], ["O", 0.7928, 0.5793, 0.5629], ["O", 0.8541, 0.6211, 0.9497], ["O", 0.0186, 0.2716, 0.8649], ["O", 0.4096, 0.4873, 0.6331], ["O", 0.7865, 0.9088, 0.7147], ["O", 0.5568, 0.9164, 0.7603], ["O", 0.3819, 0.7664, 0.7235], ["Sc", 0.0236, 0.5232, 0.954], ["O", 0.5473, 0.5281, 0.8639], ["O", 0.8094, 0.5673, 0.8423], ["Sc", 0.5127, 0.9625, 0.9173], ["O", 0.988, 0.4905, 0.8941], ["O", 0.9185, 0.8304, 0.5769], ["O", 0.6996, 0.4232, 0.7453], ["O", 0.6671, 0.1673, 0.7963], ["O", 0.0311, 0.5021, 0.8108], ["O", 0.2133, 0.5264, 0.6709], ["O", 0.9165, 0.4134, 0.4782], ["O", 0.4505, 0.5492, 0.7225], ["O", 0.1251, 0.7569, 0.5608], ["O", 0.6944, 0.3378, 0.5133], ["Ga", 0.8522, 0.7223, 0.835], ["Ga", 0.3336, 0.7375, 0.7755], ["Sc", 0.2035, 0.3462, 0.5658], ["O", 0.4132, 0.0193, 0.6507], ["Sc", 0.4194, 0.2357, 0.9108], ["Sc", 0.5559, 0.2566, 0.5435], ["O", 0.0253, 0.1044, 0.6997], ["O", 0.0027, 0.0674, 0.7928], ["O", 0.1863, 0.7638, 0.8827], ["O", 0.5132, 0.8145, 0.6625], ["Sc", 0.5793, 0.0109, 0.5581], ["O", 0.8305, 0.3523, 0.6], ["Sc", 0.1762, 0.3477, 0.8846], ["O", 0.5774, 0.4002, 0.5806], ["O", 0.1659, 0.9553, 0.944], ["O", 0.9966, 0.6554, 0.7202], ["Sc", 0.9187, 0.4006, 0.8434]]}, "structure_after_r2scan": {"lattice_angstrom": [[11.782, 0.0, 0.0], [0.0, 11.782, 0.0], [0.0, 0.0, 32.568]], "sites_fractional": [["Ga", 0.0286, 0.007, 0.4493], ["In", 0.2138, 0.2468, 0.4517], ["Ga", 0.9934, 0.5291, 0.4521], ["In", 0.2918, 0.7715, 0.452], ["Ga", 0.4827, 0.0048, 0.4595], ["In", 0.7652, 0.2929, 0.4602], ["Ga", 0.5159, 0.5033, 0.4548], ["In", 0.7249, 0.7299, 0.4543], ["As", 0.1101, 0.3942, 0.4071], ["As", 0.3807, 0.1368, 0.4117], ["As", 0.1247, 0.8639, 0.408], ["As", 0.3983, 0.6245, 0.4073], ["As", 0.6162, 0.3711, 0.4071], ["As", 0.8866, 0.1356, 0.4143], ["As", 0.6143, 0.8847, 0.4118], ["As", 0.8768, 0.6373, 0.4051], ["Ga", 0.9991, 0.2538, 0.3636], ["In", 0.2536, 0.0041, 0.3636], ["Ga", 0.0009, 0.7501, 0.3609], ["In", 0.2564, 0.5055, 0.3623], ["Ga", 0.4999, 0.2484, 0.3625], ["In", 0.7544, 0.0042, 0.3655], ["Ga", 0.5075, 0.7562, 0.3629], ["In", 0.7492, 0.4989, 0.3619], ["As", 0.1151, 0.125, 0.3165], ["As", 0.385, 0.375, 0.3165], ["As", 0.1151, 0.625, 0.3165], ["As", 0.385, 0.875, 0.3165], ["As", 0.6151, 0.125, 0.3165], ["As", 0.885, 0.375, 0.3165], ["As", 0.6151, 0.625, 0.3165], ["As", 0.885, 0.875, 0.3165], ["Ga", 0.0, 0.0, 0.2713], ["In", 0.25, 0.25, 0.2713], ["Ga", 0.0, 0.5, 0.2713], ["In", 0.25, 0.75, 0.2713], ["Ga", 0.5, 0.0, 0.2713], ["In", 0.75, 0.25, 0.2713], ["Ga", 0.5, 0.5, 0.2713], ["In", 0.75, 0.75, 0.2713], ["As", 0.1151, 0.375, 0.2261], ["As", 0.385, 0.125, 0.2261], ["As", 0.1151, 0.875, 0.2261], ["As", 0.385, 0.625, 0.2261], ["As", 0.6151, 0.375, 0.2261], ["As", 0.885, 0.125, 0.2261], ["As", 0.6151, 0.875, 0.2261], ["As", 0.885, 0.625, 0.2261], ["Ga", 0.0, 0.25, 0.1809], ["In", 0.25, 0.0, 0.1809], ["Ga", 0.0, 0.75, 0.1809], ["In", 0.25, 0.5, 0.1809], ["Ga", 0.5, 0.25, 0.1809], ["In", 0.75, 0.0, 0.1809], ["Ga", 0.5, 0.75, 0.1809], ["In", 0.75, 0.5, 0.1809], ["As", 0.1151, 0.125, 0.1357], ["As", 0.385, 0.375, 0.1357], ["As", 0.1151, 0.625, 0.1357], ["As", 0.385, 0.875, 0.1357], ["As", 0.6151, 0.125, 0.1357], ["As", 0.885, 0.375, 0.1357], ["As", 0.6151, 0.625, 0.1357], ["As", 0.885, 0.875, 0.1357], ["Ga", 0.004, 0.0005, 0.0897], ["In", 0.2521, 0.2446, 0.0905], ["Ga", 0.9979, 0.5034, 0.092], ["In", 0.2552, 0.7408, 0.0883], ["Ga", 0.4937, 0.0042, 0.0911], ["In", 0.7429, 0.2567, 0.0867], ["Ga", 0.5009, 0.4962, 0.0849], ["In", 0.7518, 0.7483, 0.0897], ["As", 0.1287, 0.3866, 0.0475], ["As", 0.3656, 0.1048, 0.0425], ["As", 0.1173, 0.8712, 0.0459], ["As", 0.3841, 0.6159, 0.0357], ["As", 0.6083, 0.3676, 0.0329], ["As", 0.8839, 0.1286, 0.0403], ["As", 0.6071, 0.8785, 0.0497], ["As", 0.8679, 0.6017, 0.0468], ["Ga", 0.9705, 0.3011, 0.0125], ["In", 0.2692, 0.9449, 0.9914], ["Ga", 0.9773, 0.7499, 0.012], ["In", 0.2775, 0.453, 0.9885], ["Ga", 0.4711, 0.2238, 0.9946], ["In", 0.7459, 0.9868, 0.0012], ["Ga", 0.5083, 0.7588, 0.9972], ["In", 0.7237, 0.5123, 0.9808], ["Ga", 0.1734, 0.6412, 0.5302], ["O", 0.7156, 0.7934, 0.8616], ["Sc", 0.5615, 0.6984, 0.847], ["Sc", 0.5834, 0.5626, 0.7391], ["O", 0.7224, 0.4696, 0.915], ["Ga", 0.063, 0.6171, 0.7665], ["Sc", 0.4184, 0.6521, 0.6702], ["O", 0.4966, 0.1044, 0.7113], ["Sc", 0.0677, 0.1165, 0.5279], ["Sc", 0.0268, 0.805, 0.6179], ["O", 0.4176, 0.8653, 0.9693], ["Sc", 0.9199, 0.8169, 0.724], ["Sc", 0.7503, 0.9554, 0.8853], ["O", 0.4193, 0.8716, 0.4782], ["Ga", 0.6689, 0.1751, 0.8535], ["O", 0.4816, 0.8134, 0.8831], ["O", 0.9161, 0.2052, 0.5353], ["O", 0.8171, 0.1036, 0.8613], ["O", 0.679, 0.7003, 0.7101], ["O", 0.1884, 0.3243, 0.6251], ["Sc", 0.4197, 0.9264, 0.7085], ["O", 0.5697, 0.2743, 0.8826], ["O", 0.3613, 0.4368, 0.7885], ["O", 0.6449, 0.2711, 0.6559], ["Sc", 0.3123, 0.1692, 0.6118], ["O", 0.9242, 0.3034, 0.7779], ["Ga", 0.1948, 0.0506, 0.8988], ["O", 0.9828, 0.3492, 0.67], ["Sc", 0.7673, 0.7812, 0.9499], ["Ga", 0.834, 0.5785, 0.8961], ["O", 0.2777, 0.0072, 0.7236], ["O", 0.4697, 0.4371, 0.5032], ["O", 0.147, 0.1576, 0.5791], ["O", 0.5996, 0.6794, 0.7864], ["Sc", 0.5191, 0.0868, 0.7714], ["O", 0.8464, 0.8356, 0.9997], ["O", 0.4074, 0.2629, 0.6541], ["O", 0.7284, 0.7357, 0.6274], ["O", 0.0317, 0.6233, 0.6269], ["O", 0.8031, 0.1924, 0.7192], ["Sc", 0.5463, 0.1284, 0.6499], ["Ga", 0.9698, 0.1286, 0.8459], ["Sc", 0.3194, 0.8283, 0.8619], ["Ga", 0.8085, 0.2073, 0.5789], ["O", 0.0768, 0.0137, 0.8617], ["O", 0.5154, 0.6197, 0.5548], ["Sc", 0.0205, 0.5152, 0.6833], ["O", 0.0494, 0.7044, 0.963], ["Sc", 0.6725, 0.8139, 0.7588], ["Sc", 0.3629, 0.5158, 0.842], ["O", 0.6748, 0.0081, 0.6452], ["Ga", 0.6332, 0.4159, 0.8725], ["Sc", 0.0836, 0.6322, 0.8558], ["Sc", 0.7396, 0.2967, 0.7695], ["O", 0.3457, 0.3385, 0.8615], ["Ga", 0.1919, 0.6008, 0.6196], ["O", 0.1664, 0.2962, 0.8116], ["O", 0.9382, 0.7125, 0.8776], ["O", 0.2562, 0.867, 0.804], ["O", 0.2053, 0.5141, 0.8631], ["Sc", 0.4072, 0.486, 0.5621], ["O", 0.2216, 0.6205, 0.7665], ["O", 0.7407, 0.3428, 0.8358], ["O", 0.6778, 0.1417, 0.5636], ["O", 0.0605, 0.895, 0.7408], ["O", 0.9466, 0.8935, 0.6657], ["O", 0.1563, 0.4404, 0.9428], ["Sc", 0.8378, 0.0354, 0.6736], ["Ga", 0.7214, 0.6138, 0.6628], ["Ga", 0.2875, 0.3935, 0.6608], ["O", 0.1194, 0.2896, 0.5082], ["Sc", 0.3307, 0.1715, 0.7092], ["Sc", 0.7504, 0.7546, 0.5632], ["O", 0.4757, 0.1249, 0.949], ["O", 0.0472, 0.7355, 0.8054], ["O", 0.3456, 0.3123, 0.5603], ["O", 0.1668, 0.8959, 0.6375], ["O", 0.0602, 0.6256, 0.4905], ["Ga", 0.9714, 0.3472, 0.5198], ["O", 0.8802, 0.8936, 0.9188], ["O", 0.6681, 0.9313, 0.9436], ["O", 0.3055, 0.7046, 0.6266], ["O", 0.4764, 0.1392, 0.5886], ["Sc", 0.8113, 0.3165, 0.662], ["O", 0.8818, 0.1594, 0.6292], ["O", 0.6193, 0.8497, 0.5427], ["Ga", 0.2837, 0.4873, 0.7413], ["O", 0.2837, 0.3433, 0.715], ["O", 0.8367, 0.5107, 0.6594], ["Sc", 0.0592, 0.2134, 0.6452], ["O", 0.3075, 0.6904, 0.5088], ["O", 0.6287, 0.6844, 0.9724], ["Sc", 0.0406, 0.8329, 0.9183], ["Sc", 0.6576, 0.8483, 0.6643], ["Sc", 0.6425, 0.5011, 0.5339], ["O", 0.3856, 0.6877, 0.8246], ["O", 0.8231, 0.7566, 0.5047], ["O", 0.0157, 0.4301, 0.5636], ["O", 0.5217, 0.0909, 0.5044], ["O", 0.2279, 0.2011, 0.9067], ["O", 0.3917, 0.3348, 0.9633], ["Sc", 0.3374, 0.8754, 0.6212], ["O", 0.8313, 0.8012, 0.7828], ["Sc", 0.0914, 0.9075, 0.7999], ["O", 0.5999, 0.0385, 0.8723], ["Sc", 0.1335, 0.9832, 0.6909], ["Ga", 0.939, 0.1587, 0.7475], ["O", 0.9992, 0.9636, 0.5037], ["Sc", 0.8916, 0.5035, 0.5964], ["O", 0.2262, 0.5299, 0.5677], ["Sc", 0.4619, 0.7727, 0.5326], ["O", 0.3767, 0.1773, 0.7767], ["Ga", 0.0662, 0.3748, 0.7812], ["O", 0.3364, 0.9882, 0.8874], ["O", 0.635, 0.5897, 0.477], ["O", 0.5829, 0.5448, 0.6666], ["Sc", 0.9766, 0.8026, 0.522], ["Sc", 0.5349, 0.3941, 0.6402], ["O", 0.1023, 0.464, 0.738], ["Ga", 0.3216, 0.293, 0.8061], ["O", 0.2008, 0.1386, 0.6654], ["O", 0.9099, 0.4072, 0.9802], ["O", 0.1449, 0.0954, 0.4708], ["O", 0.4129, 0.8992, 0.5685], ["O", 0.7749, 0.5792, 0.5626], ["O", 0.843, 0.6242, 0.95], ["O", 0.9989, 0.2763, 0.8641], ["O", 0.3879, 0.4867, 0.6302], ["O", 0.7654, 0.9084, 0.7124], ["O", 0.5367, 0.921, 0.7581], ["O", 0.3655, 0.7691, 0.7226], ["Sc", 0.0124, 0.5268, 0.9531], ["O", 0.5307, 0.5304, 0.8616], ["O", 0.7953, 0.5722, 0.841], ["Sc", 0.4964, 0.9627, 0.917], ["O", 0.9748, 0.4959, 0.8931], ["O", 0.9018, 0.829, 0.5762], ["O", 0.6731, 0.4253, 0.7443], ["O", 0.645, 0.1714, 0.796], ["O", 0.0126, 0.5072, 0.8093], ["O", 0.194, 0.526, 0.6697], ["O", 0.9016, 0.4136, 0.4763], ["O", 0.4188, 0.5474, 0.7194], ["O", 0.1082, 0.755, 0.5606], ["O", 0.6813, 0.3351, 0.5132], ["Ga", 0.8384, 0.726, 0.8318], ["Ga", 0.3168, 0.7433, 0.7747], ["Sc", 0.1822, 0.3468, 0.5647], ["O", 0.3895, 0.0222, 0.6481], ["Sc", 0.4051, 0.2418, 0.9096], ["Sc", 0.5397, 0.2537, 0.5422], ["O", 0.0016, 0.1056, 0.6988], ["O", 0.9829, 0.0735, 0.7918], ["O", 0.1684, 0.7664, 0.8822], ["O", 0.4885, 0.8169, 0.66], ["Sc", 0.5606, 0.0087, 0.5572], ["O", 0.8108, 0.3544, 0.5999], ["Sc", 0.161, 0.3494, 0.8812], ["O", 0.5575, 0.3989, 0.5791], ["O", 0.1508, 0.9602, 0.9435], ["O", 0.977, 0.6533, 0.7206], ["Sc", 0.8994, 0.4071, 0.8427]]}, "definitions": "The barrier for holes is the channel's valence edge less the insulator's, and that for electrons is the insulator's conduction edge less the channel's. By our own rule, the glass's valence edge passes over one filled level for every 20 anions, which in oxides usually puts it 0.2 to 0.7 eV under the highest, and with nitrogen can put it further. Its conduction edge passes over up to as many empty levels that are spread over fewer than ten atoms.", "run_times": ["r²SCAN and HSE06 on the channel's crystal in our DFT code (8 atoms): 279 s on 16 vCPUs (AMD EPYC).", "melt, quench and vibrations of the glass with PET-MAD, 6 runs (110 atoms): 2,546 to 2,725 s each on 4 vCPUs (Intel Xeon).", "r²SCAN relaxation of the glass in our DFT code, 6 runs (110 atoms): 106 to 721 s each on 16 vCPUs (AMD EPYC, Intel Xeon).", "levels of the glass in our DFT code, once with HSE06 and twice with dielectric-dependent PBE0, 6 runs (110 atoms): 258 to 551 s each on 16 vCPUs (AMD EPYC, Intel Xeon).", "melt and quench of the insulator on the channel with PET-MAD, 10 runs (250 atoms): 1,109 to 1,660 s each on 16 vCPUs (AMD EPYC).", "r²SCAN relaxation of the stack in our DFT code, 10 runs (250 atoms): 222 to 806 s each on 16 vCPUs (AMD EPYC, Intel Xeon)."]}